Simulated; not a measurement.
{"formula": "Gd2Co12P7", "space_group": "P-6", "property": "electric field gradients and quadrupole couplings", "method": {"name": "r²SCAN", "program": "dft", "known_error": "In our tests on 74 crystals, none a known magnet or with a U, 83 quadrupole couplings lay typically 10% from the measured ones, but small ones can be far off, and in four salts with nearly degenerate d orbitals Fe's Mössbauer splittings were mostly 1.6 to 3 times too large."}, "notes": ["The gradients are for atoms at rest. Vzz is the tensor's principal value of largest size. A coupling is the size of eQVzz/h, for the isotope's tabulated quadrupole moment Q (Stone, IAEA, INDC(NDS)-0833, 2021). A site's number counts its element's sites in the structure's order.", "Spin–orbit coupling is left out, which can move the gradients at and beside Gd. In our tests it moved some heavy elements' by next to nothing, and Bi's in Bi₂Se₃ by over half.", "The gradient at Gd1 and Gd2 is less sure than the known error says: in our tests on three metals, Gd's was 0.4 to 1.6 times the measured one.", "The gradients are those of the magnetic state, whose order, uneven filling of the orbitals or slight distortion can give a site a gradient or an asymmetry that the structure's symmetry forbids. Where it makes a site's atoms differ, the largest is given. An NQR line leaves out the hyperfine field of that order, which would split it.", "The remaining notes are on the crystal's structure and ground state.", "r²SCAN can give a metal moments that are too large, or that the real one lacks, and can choose the wrong order."], "caution": "Some of these results are doubtful; see the notes after them.", "structure": {"cell": {"a": 8.92, "c": 3.643}, "sites": [["Gd", "1a", 0, 0, 0], ["Gd", "1d", "1/3", "2/3", 0.5], ["Co", "3j", 0.0938, 0.3928, 0], ["Co", "3j", 0.3938, 0.2144, 0], ["Co", "3k", 0.0497, 0.7646, 0.5], ["Co", "3k", 0.548, 0.1224, 0.5], ["P", "1e", "2/3", "1/3", 0], ["P", "3j", 0.0773, 0.6351, 0], ["P", "3k", 0.2643, 0.042, 0.5]], "relaxed_in": "r²SCAN", "starting_structure": "a calculated one from the Open Quantum Materials Database"}, "values": {"sites": {"Gd1": {"Vzz_1e21_V_per_m2": -0.69, "asymmetry": 0.0, "isotope": "155Gd", "quadrupole_coupling_size_MHz": 21.2, "highest_NQR_line_MHz": 10.6}, "Gd2": {"Vzz_1e21_V_per_m2": -2.94, "asymmetry": 0.0, "isotope": "155Gd", "quadrupole_coupling_size_MHz": 90.2, "highest_NQR_line_MHz": 45.1}, "Co1": {"Vzz_1e21_V_per_m2": -2.87, "asymmetry": 0.43, "Vzz_axis": "at right angles to c", "isotope": "59Co", "quadrupole_coupling_size_MHz": 29.1, "highest_NQR_line_MHz": 6.13}, "Co2": {"Vzz_1e21_V_per_m2": -2.19, "asymmetry": 0.54, "Vzz_axis": "at right angles to c (towards a neighbouring P)", "isotope": "59Co", "quadrupole_coupling_size_MHz": 22.2, "highest_NQR_line_MHz": 4.62}, "Co3": {"Vzz_1e21_V_per_m2": 2.29, "asymmetry": 0.96, "Vzz_axis": "at right angles to c (towards a neighbouring P)", "isotope": "59Co", "quadrupole_coupling_size_MHz": 23.2, "highest_NQR_line_MHz": 4.48}, "Co4": {"Vzz_1e21_V_per_m2": -5.1, "asymmetry": 0.7, "Vzz_axis": "at right angles to c (towards a neighbouring P)", "isotope": "59Co", "quadrupole_coupling_size_MHz": 51.8, "highest_NQR_line_MHz": 10.5}, "P1": {"Vzz_1e21_V_per_m2": 4.65, "asymmetry": 0.0}, "P2": {"Vzz_1e21_V_per_m2": -2.42, "asymmetry": 0.23}, "P3": {"Vzz_1e21_V_per_m2": -0.56, "asymmetry": 0.95}}}, "ground_state": {"method": "r²SCAN", "program": "dft", "energy_above_hull_meV_per_atom": 0, "magnetic_order": "ferromagnetic"}, "notes_on_the_results": {"notes": ["By Löwdin's projections, Co1's d orbitals hold 7.96 electrons, and dxy + dx²−y² − (dxz + dyz)/2 − dz² is −0.03, with z along the axis of Vzz; Co3's d orbitals hold 8.00 electrons, and dxy + dx²−y² − (dxz + dyz)/2 − dz² is +0.08, with z along the axis of Vzz; Co4's d orbitals hold 7.87 electrons, and dxy + dx²−y² − (dxz + dyz)/2 − dz² is −0.10, with z along the axis of Vzz. These counts move charge from anions to cations, so they compare only between sites with like neighbours, and to about 0.03 electron. A positive imbalance makes Vzz more positive, but uneven p orbitals, which aren't counted, often outweigh it.", "At Gd1, Gd2, P1, P2 and P3, a coarser mesh of k-points may change the gradient by up to a quarter, or by 0.04 × 10²¹ V/m² where it is small.", "Where the asymmetry is near 1, Vzz's sign and axis say little."]}, "run_times": {"this_property": ["r²SCAN single point with electric field gradients, 2 runs (21 atoms, spin-polarised): 4.2 min (504 k-points) and 5.2 min (882 k-points) on 16 vCPUs (AMD EPYC).", "r²SCAN single point (21 atoms, 504 k-points, spin-polarised): 4.0 min on 16 vCPUs (AMD EPYC).", "Together these used 3.6 vCPU-hours."]}}